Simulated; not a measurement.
{"formula": "BaYBSe4", "space_group": "P2_1/m", "property": "band gap under pressure", "method": {"name": "r²SCAN+rVV10, from cells of slightly less and more volume with the shape and atoms relaxed, at 0 K", "program": "dft", "known_error": "In our tests of r²SCAN on nine mostly stiff crystals without moments, the gap's dE/d ln V was on average 1.0 eV from the measured one and its dE/dP 7 meV per GPa, though a soft crystal's error per GPa can be many times that."}, "notes": ["The remaining notes are on the crystal's structure and ground state.", "The gap in r²SCAN+rVV10 is typically 20 to 30% too narrow, by our tests."], "caution": "Some of these results are doubtful; see the notes after them.", "values": {"gap_slope_with_pressure_meV_per_GPa": -17.3, "gap_slope_with_log_volume_eV": 0.8, "least_direct_gap_slope_with_log_volume_eV": -0.13, "hydrostatic_bulk_modulus_GPa": 46.1}, "structure": {"cell": {"a": 6.417, "b": 6.679, "c": 8.591, "beta": 108.42}, "sites": [["Ba", "2e", 0.2257, 0.25, 0.4299], ["Y", "2e", 0.2665, 0.25, 0.9454], ["B", "2e", 0.7088, 0.25, 0.8159], ["Se", "2e", 0.8938, 0.25, 0.6529], ["Se", "2e", 0.8988, 0.25, 0.061], ["Se", "4f", 0.4964, 0.5043, 0.2262]], "relaxed_in": "r²SCAN+rVV10", "starting_structure": "a calculated one from the Alexandria database"}, "ground_state": {"method": "r²SCAN+rVV10", "program": "dft", "energy_above_hull_meV_per_atom": 39, "band_gap_eV": 1.7, "magnetic_order": "none"}, "notes_on_the_results": {"notes": ["With 2% less and more volume (steps of 0.02 in ln V), and the shape and atoms relaxed, the pressure changes by +0.96 and −0.88 GPa, which is a bulk modulus of 46.1 GPa. Each 1% of volume changes a by 0.42%, b by 0.32% and c by 0.19%, and the angles too.", "The r²SCAN+rVV10 gap changes by −17 meV when squeezed and by +15 meV when stretched, so dE/d ln V is 0.80 eV and dE/dP is −17.3 meV per GPa.", "The least direct gap changes by +1 meV when squeezed and by −4 meV when stretched, so its dE/d ln V is −0.13 eV and its dE/dP is 2.7 meV per GPa. The two sides differ, so that slope is rough.", "Its elastic constants didn't settle whether the structure is mechanically stable, and these results are for it with its symmetry kept.", "A slope of under 1 eV in the volume is within the method's error, so even its sign is unsure."]}, "run_times": {"this_property": ["r²SCAN+rVV10 relaxation in a fixed cell, 9 runs (14 atoms, 120 k-points): from 12 s (3 steps) to 35 s (5 steps) on 16 vCPUs (AMD EPYC), summing to 3.1 min.", "r²SCAN+rVV10 single point with band energies, 3 runs (14 atoms, bands at 51 k-points): from 9 s (30 k-points) to 9 s (24 k-points) on 16 vCPUs (AMD EPYC), summing to 27 s.", "Together these used 58 vCPU-minutes."]}}